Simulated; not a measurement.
{"formula": "Y6RuCl10", "space_group": "P-1", "property": "Mössbauer parameters", "of": {"nucleus": "99Ru"}, "method": {"name": "r²SCAN+rVV10", "program": "dft", "known_error": "In our tests its isomer shifts missed 11 measured ones by 0.06 mm/s on average, of a range of 1.9."}, "notes": ["The parameters are for atoms at rest. Velocities are for the γ ray of 89.4 keV. The coupling is eQVzz, for the excited level's tabulated quadrupole moment Q of +231 mb (Stone, IAEA, INDC(NDS)-0833, 2021).", "The hyperfine field rests on the calculated magnetic order, leaves out its orbital and dipolar parts, which can be as large, and isn't given as a value. In our tests on two oxides, with parallel spins, it was 0.9 and 2.9 times the measured one.", "The isomer shift is against Ru metal, from the density at the nucleus by a straight line that is fitted to the measured shifts of 11 sites. Four of those are complex ions, which we calculated in salts of our own choice. We haven't compared this nucleus's calculated couplings with measured ones.", "The gradients are those of the magnetic state, whose order, uneven filling of the orbitals or slight distortion can give a site a gradient or an asymmetry that the structure's symmetry forbids.", "The remaining notes are on the crystal's structure and ground state.", "r²SCAN+rVV10 can choose the wrong magnetic order, or give one to a crystal that really has none."], "caution": "The crystal's structure or ground state is in some doubt; see the notes after the results.", "values": {"sites": {"Ru": {"isomer_shift_mm_per_s": 0.62, "quadrupole_coupling_mm_per_s": -1.72, "Vzz_1e21_V_per_m2": -22.2, "asymmetry": 0.15, "Vzz_axis": "at 80° to its shortest bond (to Y)", "contact_hyperfine_field_T": null}}}, "structure": {"cell": {"a": 7.05, "b": 8.691, "c": 8.671, "alpha": 109.95, "beta": 97.19, "gamma": 107.37}, "sites": [["Y", "2i", 0.0205, 0.6864, 0.8936], ["Y", "2i", 0.1343, 0.0496, 0.7498], ["Y", "2i", 0.3884, 0.1551, 0.2013], ["Ru", "1a", 0, 0, 0], ["Cl", "2i", 0.0956, 0.373, 0.8323], ["Cl", "2i", 0.1919, 0.7306, 0.6343], ["Cl", "2i", 0.2572, 0.0804, 0.4606], ["Cl", "2i", 0.3738, 0.4743, 0.2863], ["Cl", "2i", 0.4464, 0.8221, 0.0793]], "relaxed_in": "r²SCAN+rVV10", "starting_structure": "a guess, made by putting other elements into another crystal's structure, and relaxing or resizing it with learned potentials"}, "ground_state": {"method": "r²SCAN+rVV10", "program": "dft", "energy_above_hull_meV_per_atom": 23, "magnetic_order": "antiferromagnetic"}, "notes_on_the_results": {"notes": ["At Ru the calculation gives a contact hyperfine field of size 10.3 T.", "By Löwdin's projections, Ru's d orbitals hold 7.46 electrons, and dxy + dx²−y² − (dxz + dyz)/2 − dz² is +0.01, with z along the axis of Vzz. These counts move charge from anions to cations, so they compare only between sites with like neighbours, and to about 0.03 electron. A positive imbalance makes Vzz more positive, but uneven p orbitals, which aren't counted, often outweigh it.", "The remaining notes are on the crystal's structure and ground state.", "In r²SCAN+rVV10, a gap as narrow as this crystal's is often half the real one, or less."]}, "run_times": {"this_property": ["r²SCAN+rVV10 single point with electric field gradients (34 atoms, 60 k-points, spin-polarised): 4.7 min on 16 vCPUs (Intel Xeon).", "r²SCAN+rVV10 single point (34 atoms, 60 k-points, spin-polarised): 5.8 min on 16 vCPUs (Intel Xeon).", "Together these used 2.8 vCPU-hours."]}}